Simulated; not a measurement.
{"material": "amorphous SiO₂/largely crystalline HfO₂ with an oxide layer of 75% Be and 25% Th", "family": "dipole layers between amorphous silica and largely crystalline hafnia", "design": {"dopant": "Be", "codopant": "Th", "share": 25}, "added_cations_1e14_per_cm2": {"Be": 5.44, "Th": 1.81}, "method": "Learned potentials made this structure. NEP89 quenched the two films, and PET-MAD relaxed them, and then, with every mass set to 25 u, melted the middle of the stack at 5000 K, held it at 3200 K for 4.5 ps, cooled it to 1400 K in 9 ps and then to 100 K, and relaxed it. r²SCAN at 500 eV (PAW, Γ point, dipole correction) then relaxed it for up to 12 steps, towards 0.12 eV/Å. Atoms tagged 0 stayed where the potentials put them, and those tagged 2 moved as one body. The undoped stacks' and crystalline oxides' values were calculated beforehand in the DFT code, with the same PAW files. A threshold shift is the vacuum step of a blank, which is the same stack with a layer of HfO₂, less this stack's.", "check_against_measurements": "This method missed its check: for six elements, differences between mean shifts were 0.32 V off, where 0.25 was allowed and predicting no change gives 0.44. That supports a large change's direction, and not its size. The other quantities are unchecked. No measured shift was compared for Be. No measured shift was compared for Th.", "limits": "There is no silicon channel, gate metal or fixed charge, and the layer was put at the interface by hand. The potentials have no explicit long-range electrostatics. PET-MAD's energies favour large dipoles more than r²SCAN's do, so it probably exaggerates differences between layers. The slab's free faces can set its gap. The melt's height is fixed by an assumed volume for each oxide, which the added thickness mostly repeats.", "note": "This is one small glass. Its step scatters from glass to glass by 0.6 to 1.2 V, depending on the layer, so only the mean of many is a prediction. A state's shares are as the DFT code divides it among the atoms, and another division would give other shares.", "zero_of_the_shifts": "The blank only adds HfO₂ to HfO₂, which should shift nothing, yet its vacuum step lies 0.26 ± 0.05 V from that of the stack with no layer, for an unknown cause. So the zero of these shifts is unsure by about that much, and those from the blank were mostly more negative than the measured ones. This layer's mean shift is negative from the blank and positive from the stack with no layer, so the calculation doesn't show which way it moves a threshold.", "threshold_shift_of_all_cells_V": {"mean": -0.109, "standard_error": 0.065, "cells": 127, "mean_from_the_stack_with_no_layer": 0.157}, "r2SCAN": {"vacuum_step_hafnia_less_silica_eV": -1.02, "slab_gap_eV": 4.003, "highest_filled_state_shares": {"O": 0.94, "Si": 0.02, "Hf": 0.0, "Th": 0.0, "Be": 0.03}, "lowest_empty_state_shares": {"O": 0.4, "Si": 0.0, "Hf": 0.6, "Th": 0.0, "Be": 0.0}, "threshold_shift_V": 0.473, "largest_force_left_eV_per_angstrom": 0.112, "dopants": {"Be": {"effective_coordination_number": 3.05, "oxygen_bond_angstrom": 1.547, "share_of_its_oxygens_on_Si": 0.71, "share_of_its_oxygens_on_Hf": 0.14}, "Th": {"effective_coordination_number": 4.72, "oxygen_bond_angstrom": 2.279, "share_of_its_oxygens_on_Si": 0.5, "share_of_its_oxygens_on_Hf": 0.3}}, "Si_O_Si_bridges": 39, "oxygens_on_one_Si": 18, "O_O_bonds": 0}, "structure_from_the_learned_potentials": {"cell_angstrom": [10.5, 10.5, 28.0], "elements": "O O Si Si O O O O O Si O O O Si Si Si O O Si O Si O O Si O Si O Si O O O O O O O Si Si O Si O Si Si Si O O O Si Si O Si O O O O Si O O Si O O O O O O Si O O O O O Si O Hf O O O O Hf Hf Hf O O O O O Hf O Hf O Hf O O O O Hf Hf O O Hf O O O Hf Hf Hf O O O O Hf O O Hf O O Hf Hf O O O O O O O O Hf O Hf O O O O Hf O O O Hf Hf O Hf O O Hf O O Th O Be Be O O Be O Be O O O Be Th Be O O", "tags": "010111000101001111101011001110110110000000100001010000011011101101010011221212221111212121112222121211121222112221121122122111121112122122211212111111111111111111", "positions_angstrom": [[4.548, 9.423, 6.317], [9.972, 3.451, 9.377], [1.286, 8.733, 8.926], [9.316, 5.151, 12.989], [2.046, 4.108, 15.11], [3.519, 0.481, 10.242], [8.358, 1.677, 8.488], [8.595, 7.397, 7.781], [8.01, 4.345, 7.593], [4.854, 6.863, 10.187], [7.079, 8.586, 5.828], [10.346, 2.138, 13.915], [4.397, 6.359, 8.704], [4.321, 5.8, 7.208], [3.332, 9.519, 10.86], [4.02, 5.62, 12.871], [7.415, 3.257, 16.312], [8.504, 1.471, 18.416], [7.448, 4.091, 17.654], [0.946, 1.65, 8.47], [9.366, 7.236, 9.206], [2.76, 8.645, 8.239], [6.218, 1.199, 9.826], [7.708, 7.6, 11.534], [8.089, 6.135, 5.602], [7.242, 4.876, 6.248], [6.805, 8.545, 12.405], [3.481, 2.049, 9.912], [3.699, 9.675, 12.462], [6.336, 0.711, 5.346], [4.218, 5.891, 11.264], [2.408, 5.502, 12.983], [6.229, 2.314, 7.385], [8.073, 4.152, 13.42], [7.633, 4.068, 10.669], [0.662, 1.818, 6.859], [0.393, 9.435, 6.252], [3.767, 2.085, 8.32], [6.037, 2.273, 5.787], [2.039, 2.406, 6.283], [8.977, 3.139, 8.057], [6.831, 1.205, 8.386], [0.579, 2.289, 9.938], [0.237, 0.528, 5.953], [6.647, 10.227, 7.765], [4.456, 2.57, 5.647], [3.451, 2.866, 6.902], [0.117, 1.051, 12.765], [1.895, 8.942, 5.81], [1.548, 5.476, 14.374], [9.952, 2.892, 6.774], [6.951, 3.549, 5.276], [3.434, 4.455, 7.184], [9.718, 8.455, 5.658], [8.378, 7.651, 6.194], [2.07, 2.767, 10.354], [10.414, 5.525, 14.127], [3.227, 8.516, 6.665], [10.37, 1.513, 11.166], [10.086, 4.501, 11.745], [4.777, 4.221, 13.22], [3.613, 6.975, 6.338], [8.504, 6.514, 12.425], [6.546, 6.704, 10.427], [6.135, 9.835, 6.267], [8.905, 5.766, 9.659], [0.512, 7.299, 9.103], [8.708, 8.199, 10.363], [0.296, 9.447, 7.865], [5.799, 5.492, 6.642], [3.15, 0.465, 13.387], [1.765, 9.176, 10.428], [1.296, 0.193, 21.194], [5.131, 8.947, 20.715], [1.08, 5.461, 17.174], [10.427, 0.196, 22.667], [9.169, 7.066, 18.323], [9.133, 1.942, 22.295], [1.295, 7.193, 21.193], [9.133, 8.941, 22.297], [1.702, 0.699, 12.757], [3.233, 10.33, 14.862], [3.542, 10.446, 18.592], [0.732, 0.244, 18.901], [5.176, 7.196, 22.673], [7.59, 7.542, 17.196], [7.988, 0.192, 22.723], [4.94, 5.413, 18.522], [2.408, 1.943, 20.911], [10.377, 5.48, 18.674], [0.425, 2.635, 16.717], [5.988, 0.223, 14.218], [10.428, 7.195, 22.668], [7.987, 3.693, 22.722], [3.88, 8.941, 22.298], [6.544, 7.193, 21.199], [6.41, 3.736, 18.905], [10.38, 5.448, 20.71], [2.406, 10.343, 16.684], [7.656, 1.943, 20.911], [6.675, 2.304, 12.314], [8.812, 9.393, 17.441], [9.351, 9.768, 15.061], [1.295, 3.693, 21.194], [4.849, 8.849, 18.561], [7.987, 7.192, 22.724], [5.176, 0.194, 22.672], [7.656, 5.444, 20.91], [3.824, 3.652, 18.661], [4.534, 1.734, 18.527], [7.658, 8.942, 20.911], [5.176, 3.694, 22.674], [3.88, 5.442, 22.3], [1.099, 7.2, 19.108], [0.524, 0.291, 15.729], [3.881, 1.941, 22.3], [7.279, 0.42, 17.366], [6.362, 7.341, 19.008], [10.381, 8.947, 20.711], [5.13, 5.447, 20.716], [6.794, 5.584, 17.23], [10.427, 3.694, 22.666], [2.735, 3.694, 22.722], [6.217, 9.03, 16.978], [3.73, 5.396, 16.904], [10.318, 2.054, 18.527], [3.803, 7.099, 18.796], [6.545, 0.192, 21.2], [6.124, 0.156, 19.087], [1.035, 3.68, 19.07], [8.946, 4.138, 18.285], [2.736, 0.192, 22.722], [2.445, 7.051, 17.081], [10.38, 1.948, 20.709], [2.409, 8.943, 20.907], [1.13, 8.717, 17.066], [9.132, 5.442, 22.296], [6.544, 3.693, 21.199], [5.129, 1.948, 20.716], [2.284, 3.755, 17.039], [3.703, 8.667, 16.744], [2.735, 7.192, 22.721], [10.392, 8.854, 18.592], [2.408, 5.443, 20.909], [5.624, 1.509, 16.872], [5.543, 8.711, 14.315], [8.041, 8.122, 15.274], [9.286, 4.438, 10.486], [0.249, 1.856, 15.37], [4.017, 1.814, 13.33], [9.77, 10.204, 13.18], [7.51, 3.562, 12.11], [1.978, 6.832, 15.158], [7.45, 5.429, 10.093], [8.141, 0.705, 15.499], [4.543, 2.807, 10.889], [4.404, 8.396, 10.379], [4.285, 3.01, 12.439], [6.38, 2.348, 14.548], [5.986, 2.092, 10.968], [2.94, 1.811, 17.073], [4.67, 6.821, 13.726]]}, "structure_after_r2SCAN": {"cell_angstrom": [10.5, 10.5, 28.0], "elements": "O O Si Si O O O O O Si O O O Si Si Si O O Si O Si O O Si O Si O Si O O O O O O O Si Si O Si O Si Si Si O O O Si Si O Si O O O O Si O O Si O O O O O O Si O O O O O Si O Hf O O O O Hf Hf Hf O O O O O Hf O Hf O Hf O O O O Hf Hf O O Hf O O O Hf Hf Hf O O O O Hf O O Hf O O Hf Hf O O O O O O O O Hf O Hf O O O O Hf O O O Hf Hf O Hf O O Hf O O Th O Be Be O O Be O Be O O O Be Th Be O O", "tags": "010111000101001111101011001110110110000000100001010000011011101101010011221212221111212121112222121211121222112221121122122111121112122122211212111111111111111111", "positions_angstrom": [[4.548, 9.423, 6.317], [9.962, 3.496, 9.356], [1.286, 8.733, 8.926], [9.183, 5.301, 12.919], [1.854, 4.368, 14.981], [3.507, 0.469, 10.245], [8.358, 1.677, 8.488], [8.595, 7.397, 7.781], [8.01, 4.345, 7.593], [4.814, 6.904, 10.177], [7.079, 8.586, 5.828], [10.215, 2.294, 13.757], [4.397, 6.359, 8.704], [4.321, 5.8, 7.208], [3.233, 9.545, 10.92], [3.905, 5.735, 12.82], [7.008, 3.398, 16.202], [8.133, 1.687, 18.2], [7.023, 4.283, 17.515], [0.946, 1.65, 8.47], [9.371, 7.255, 9.193], [2.76, 8.645, 8.239], [6.208, 1.234, 9.825], [7.662, 7.758, 11.416], [8.089, 6.135, 5.602], [7.242, 4.876, 6.248], [6.778, 8.785, 12.218], [3.424, 2.03, 9.897], [3.489, 9.726, 12.537], [6.336, 0.711, 5.346], [4.207, 5.88, 11.217], [2.288, 5.765, 12.867], [6.229, 2.314, 7.385], [7.944, 4.339, 13.365], [7.574, 4.11, 10.653], [0.662, 1.818, 6.859], [0.393, 9.435, 6.252], [3.767, 2.085, 8.32], [6.037, 2.273, 5.787], [2.039, 2.406, 6.283], [8.977, 3.139, 8.057], [6.831, 1.205, 8.386], [0.511, 2.288, 9.925], [0.237, 0.528, 5.953], [6.647, 10.227, 7.765], [4.456, 2.57, 5.647], [3.451, 2.866, 6.902], [-0.098, 1.116, 12.692], [1.895, 8.942, 5.81], [1.391, 5.741, 14.24], [9.952, 2.892, 6.774], [6.951, 3.549, 5.276], [3.434, 4.455, 7.184], [9.718, 8.455, 5.658], [8.378, 7.651, 6.194], [2.006, 2.722, 10.383], [10.265, 5.779, 14.023], [3.227, 8.516, 6.665], [10.164, 1.555, 11.083], [10.003, 4.615, 11.727], [4.505, 4.263, 13.182], [3.613, 6.975, 6.338], [8.393, 6.67, 12.337], [6.508, 6.808, 10.382], [6.135, 9.835, 6.267], [8.861, 5.812, 9.66], [0.512, 7.299, 9.103], [8.712, 8.296, 10.274], [0.296, 9.447, 7.865], [5.799, 5.492, 6.642], [2.827, 0.56, 13.361], [1.697, 9.206, 10.424], [0.866, 0.453, 21.035], [4.7, 9.207, 20.556], [0.645, 5.747, 16.998], [9.997, 0.457, 22.508], [8.727, 7.3, 18.252], [8.703, 2.203, 22.136], [0.865, 7.453, 21.034], [8.703, 9.201, 22.138], [1.436, 0.631, 12.564], [2.595, 10.725, 14.896], [3.124, 10.763, 18.595], [0.357, 0.464, 18.689], [4.746, 7.456, 22.514], [7.146, 7.755, 17.136], [7.557, 0.453, 22.564], [4.532, 5.7, 18.388], [1.977, 2.203, 20.752], [9.947, 5.71, 18.51], [0.0, 3.06, 16.544], [5.322, 0.395, 14.189], [9.998, 7.456, 22.509], [7.557, 3.954, 22.562], [3.45, 9.202, 22.139], [6.114, 7.453, 21.04], [5.976, 3.938, 18.76], [9.95, 5.709, 20.551], [1.866, 10.667, 16.719], [7.225, 2.203, 20.752], [6.583, 2.37, 12.312], [8.29, 9.606, 17.39], [9.06, 9.922, 15.095], [0.865, 3.953, 21.035], [4.386, 9.14, 18.431], [7.557, 7.452, 22.565], [4.746, 0.455, 22.513], [7.226, 5.704, 20.751], [3.403, 3.965, 18.546], [4.104, 2.035, 18.424], [7.228, 9.202, 20.752], [4.746, 3.955, 22.514], [3.449, 5.702, 22.14], [0.681, 7.474, 18.931], [-0.03, 0.688, 15.851], [3.45, 2.202, 22.141], [6.826, 0.656, 17.215], [5.918, 7.583, 18.87], [9.951, 9.207, 20.552], [4.699, 5.708, 20.557], [6.393, 5.784, 17.103], [9.997, 3.954, 22.507], [2.305, 3.954, 22.562], [5.743, 9.223, 16.805], [3.322, 5.715, 16.795], [9.934, 2.298, 18.315], [3.377, 7.368, 18.686], [6.115, 0.452, 21.041], [5.724, 0.401, 18.937], [0.61, 3.951, 18.921], [8.516, 4.367, 18.154], [2.305, 0.453, 22.563], [2.001, 7.342, 16.971], [9.95, 2.208, 20.55], [1.979, 9.203, 20.748], [0.486, 8.918, 16.771], [8.702, 5.703, 22.137], [6.114, 3.954, 21.04], [4.699, 2.208, 20.556], [1.89, 4.071, 16.924], [3.117, 9.03, 16.778], [2.304, 7.453, 22.562], [9.929, 9.074, 18.437], [1.978, 5.703, 20.75], [5.145, 1.741, 16.748], [5.55, 8.841, 14.108], [7.711, 8.258, 15.209], [9.231, 4.472, 10.466], [-0.131, 2.176, 15.263], [3.601, 1.95, 13.148], [9.516, 10.331, 13.221], [7.445, 3.619, 12.114], [1.78, 7.106, 15.019], [7.405, 5.49, 10.105], [7.633, 0.734, 15.304], [4.474, 2.855, 10.828], [4.309, 8.408, 10.459], [3.967, 3.122, 12.298], [5.884, 2.481, 14.452], [5.927, 2.155, 10.946], [2.441, 2.106, 17.08], [4.645, 6.891, 13.648]]}, "run_times": ["melt and quench of 2 cells with the learned potential PET-MAD, 64 runs (162 atoms): 2,350 to 7,315 s each on 4 vCPUs (AMD EPYC, Intel Xeon).", "r²SCAN relaxation, 128 runs (162 atoms): 141 to 1,270 s each on 16 vCPUs (AMD EPYC, Intel Xeon).", "HSE06 single point, 4 runs (162 atoms): 645 to 1,052 s each on 16 vCPUs (AMD EPYC, Intel Xeon)."]}